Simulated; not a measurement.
{"series": "The ions of HfX4, in the gas", "what_changes": "the ligand X", "about": "These values are gathered from the members' own records, and the series may have further members that aren't given here. A pair of members is compared in the methods that have both. The methods disagree on it if two put it in opposite orders, each by more than any stated margin, and it's otherwise too close to tell if one is within that margin. Signs are counted likewise. A percentage is null where the mean size is within the margin. Agreement between methods doesn't show that they're right.", "quantities": [{"quantity": "the vertical ionisation energy, in eV", "methods_and_checks": ["Single points in PySCF, in a triple-zeta basis with diffuse functions (quadruple zeta for CCSD(T)), on ωB97X-D3(BJ) structures, with a shared spin–orbit shift and, unless the value is vertical, zero-point energy. A member may never have been made. The check that follows covers only the members that are marked as within it. On 24 measured vertical ionisation energies of transition metals' compounds (d⁰ and d¹⁰ halides and oxides, metallocenes and two carbonyls), ωB97M-V is off by a mean of 0.22 eV (2.3%), which passes the limit of 5% that was set beforehand, as do its trends."], "members": [{"member": "HfH4 (X = H)", "ωB97M-V": 11.0, "PBE0-D3(BJ)": 10.69, "r²SCAN-D4": 10.56, "B2GP-PLYP-D3(BJ)": 11.01, "CCSD(T)": 11.13}, {"member": "HfMe4 (X = Me)", "ωB97M-V": 9.54, "PBE0-D3(BJ)": 9.2, "r²SCAN-D4": 8.85, "B2GP-PLYP-D3(BJ)": 9.37, "CCSD(T)": 9.55}, {"member": "Hf(vinyl)4 (X = vinyl, vinyl)", "ωB97M-V": 9.41, "PBE0-D3(BJ)": 8.93, "r²SCAN-D4": 8.65, "B2GP-PLYP-D3(BJ)": 9.26, "CCSD(T)": 9.32}, {"member": "Hf(SiH3)4 (X = SiH3, silyl)", "ωB97M-V": 9.03, "PBE0-D3(BJ)": 8.71, "r²SCAN-D4": 8.53, "B2GP-PLYP-D3(BJ)": 8.93, "CCSD(T)": 9.17}, {"member": "HfF4 (X = F)", "note": "ωB97M-V is 0.38 eV from CCSD(T) for this value, so the main value is unsure.", "ωB97M-V": 15.04, "PBE0-D3(BJ)": 14.44, "r²SCAN-D4": 13.82, "B2GP-PLYP-D3(BJ)": 14.96, "CCSD(T)": 15.42}, {"member": "HfCl4 (X = Cl)", "ωB97M-V": 11.99, "PBE0-D3(BJ)": 11.47, "r²SCAN-D4": 11.15, "B2GP-PLYP-D3(BJ)": 11.83, "CCSD(T)": 12.06}, {"member": "HfBr4 (X = Br)", "ωB97M-V": 10.88, "PBE0-D3(BJ)": 10.39, "r²SCAN-D4": 10.14, "B2GP-PLYP-D3(BJ)": 10.69, "CCSD(T)": 10.89}, {"member": "HfI4 (X = I)", "ωB97M-V": 9.57, "PBE0-D3(BJ)": 9.17, "r²SCAN-D4": 8.94, "B2GP-PLYP-D3(BJ)": 9.33, "CCSD(T)": 9.46}, {"member": "Hf(NCO)4 (X = NCO, isocyanato)", "ωB97M-V": 11.18, "PBE0-D3(BJ)": 10.61, "r²SCAN-D4": 10.09, "B2GP-PLYP-D3(BJ)": 10.92}, {"member": "Hf(NH2)4 (X = NH2, amido)", "ωB97M-V": 9.04, "PBE0-D3(BJ)": 8.51, "r²SCAN-D4": 8.16, "B2GP-PLYP-D3(BJ)": 8.9, "CCSD(T)": 9.06}, {"member": "Hf(NHMe)4 (X = NHMe, methylamido)", "ωB97M-V": 8.1, "PBE0-D3(BJ)": 7.59, "r²SCAN-D4": 7.28, "B2GP-PLYP-D3(BJ)": 8.06}, {"member": "Hf(NMe2)4 (X = NMe2, dimethylamido)", "ωB97M-V": 7.58, "PBE0-D3(BJ)": 7.06, "r²SCAN-D4": 6.7, "B2GP-PLYP-D3(BJ)": 7.54}, {"member": "Hf(NEtMe)4 (X = NEtMe, ethylmethylamido)", "ωB97M-V": 7.4, "PBE0-D3(BJ)": 6.93, "r²SCAN-D4": 6.58, "B2GP-PLYP-D3(BJ)": 7.35}, {"member": "Hf(NEt2)4 (X = NEt2, diethylamido)", "ωB97M-V": 7.21, "PBE0-D3(BJ)": 6.73, "r²SCAN-D4": 6.41, "B2GP-PLYP-D3(BJ)": 7.15}, {"member": "Hf(OH)4 (X = OH, hydroxo)", "ωB97M-V": 11.08, "PBE0-D3(BJ)": 10.52, "r²SCAN-D4": 10.05, "B2GP-PLYP-D3(BJ)": 11.11, "CCSD(T)": 11.25}, {"member": "Hf(OMe)4 (X = OMe, methoxo)", "ωB97M-V": 9.69, "PBE0-D3(BJ)": 9.04, "r²SCAN-D4": 8.54, "B2GP-PLYP-D3(BJ)": 9.45}, {"member": "Hf(OEt)4 (X = OEt, ethoxo)", "ωB97M-V": 9.46, "PBE0-D3(BJ)": 8.82, "r²SCAN-D4": 8.34, "B2GP-PLYP-D3(BJ)": 9.33}, {"member": "Hf(OiPr)4 (X = OiPr, isopropoxo)", "ωB97M-V": 9.37, "PBE0-D3(BJ)": 8.71, "r²SCAN-D4": 8.21, "B2GP-PLYP-D3(BJ)": 9.19}, {"member": "Hf(OtBu)4 (X = OtBu, tert-butoxo)", "ωB97M-V": 9.24, "PBE0-D3(BJ)": 8.61, "r²SCAN-D4": 8.11, "B2GP-PLYP-D3(BJ)": 9.01}, {"member": "Hf(SH)4 (X = SH, sulfanyl)", "ωB97M-V": 9.96, "PBE0-D3(BJ)": 9.49, "r²SCAN-D4": 9.23, "B2GP-PLYP-D3(BJ)": 9.77, "CCSD(T)": 9.95}, {"member": "Hf(SMe)4 (X = SMe, methanethiolato)", "ωB97M-V": 8.86, "PBE0-D3(BJ)": 8.4, "r²SCAN-D4": 8.12, "B2GP-PLYP-D3(BJ)": 8.67}], "agreement": {"margin": 0.05, "all methods": {"on_each_member's_sign": {"agree": 21, "disagree": 0}, "on_each_pair's_order": {"agree": 188, "disagree": 12, "too_close_to_tell": 10}}, "PBE0-D3(BJ) against ωB97M-V": {"on_each_member's_sign": {"agree": 21, "disagree": 0}, "on_each_pair's_order": {"agree": 200, "disagree": 5, "too_close_to_tell": 5}, "mean_difference": -0.505, "mean_absolute_difference_as_percent_of_the_mean_size": 5.2, "mean_absolute_difference_in_changes_between_members_as_percent_of_their_mean_size": 6.3}, "r²SCAN-D4 against ωB97M-V": {"on_each_member's_sign": {"agree": 21, "disagree": 0}, "on_each_pair's_order": {"agree": 190, "disagree": 9, "too_close_to_tell": 11}, "mean_difference": -0.865, "mean_absolute_difference_as_percent_of_the_mean_size": 8.9, "mean_absolute_difference_in_changes_between_members_as_percent_of_their_mean_size": 13.6}, "B2GP-PLYP-D3(BJ) against ωB97M-V": {"on_each_member's_sign": {"agree": 21, "disagree": 0}, "on_each_pair's_order": {"agree": 202, "disagree": 2, "too_close_to_tell": 6}, "mean_difference": -0.133, "mean_absolute_difference_as_percent_of_the_mean_size": 1.4, "mean_absolute_difference_in_changes_between_members_as_percent_of_their_mean_size": 5.3}, "CCSD(T) against ωB97M-V": {"on_each_member's_sign": {"agree": 11, "disagree": 0}, "on_each_pair's_order": {"agree": 53, "disagree": 0, "too_close_to_tell": 2}, "mean_difference": 0.0655, "mean_absolute_difference_as_percent_of_the_mean_size": 1.0, "mean_absolute_difference_in_changes_between_members_as_percent_of_their_mean_size": 8.3}}}, {"quantity": "the adiabatic ionisation energy, in eV", "methods_and_checks": ["Single points in PySCF, in a triple-zeta basis with diffuse functions (quadruple zeta for CCSD(T)), on ωB97X-D3(BJ) structures, with a shared spin–orbit shift and, unless the value is vertical, zero-point energy. A member may never have been made. Each ion has the lowest form that any start reached. Other isomers weren't searched for, and may lie lower. The check that follows covers only the members that are marked as within it. On 23 measured adiabatic ionisation energies of transition metals' compounds (small oxides, carbonyls, Cp compounds and three monofluorides), ωB97M-V is off by a mean of 0.22 eV (2.9%), which passes the limit of 5% that was set beforehand, as do its trends."], "members": [{"member": "HfH4 (X = H)", "note": "HfH4⁺ has 1 new H–H contact at a bonding distance (0.77 Å). So this value isn't comparable with an intact ion's.", "ωB97M-V": 8.96, "PBE0-D3(BJ)": 8.85, "r²SCAN-D4": 8.86, "B2GP-PLYP-D3(BJ)": 8.86, "CCSD(T)": 8.93}, {"member": "HfMe4 (X = Me)", "ωB97M-V": 8.79, "PBE0-D3(BJ)": 8.59, "r²SCAN-D4": 8.46, "B2GP-PLYP-D3(BJ)": 8.68, "CCSD(T)": 8.79}, {"member": "Hf(vinyl)4 (X = vinyl, vinyl)", "note": "Hf(vinyl)4⁺ has 1 new Hf–C contact at a bonding distance (2.36 Å), 2 new Hf–H contacts at a bonding distance (2.18, 2.19 Å) and 1 new C–C contact at a bonding distance (1.43 Å). So this value isn't comparable with an intact ion's.", "ωB97M-V": 5.6, "PBE0-D3(BJ)": 5.32, "r²SCAN-D4": 5.37, "B2GP-PLYP-D3(BJ)": 5.62, "CCSD(T)": 5.73}, {"member": "Hf(SiH3)4 (X = SiH3, silyl)", "note": "Hf(SiH3)4⁺ has 3 new Hf–H contacts at a bonding distance (1.99, 2.06, 2.14 Å) and 1 new Si–Si contact at a bonding distance (2.35 Å). So this value isn't comparable with an intact ion's.", "ωB97M-V": 6.87, "PBE0-D3(BJ)": 6.75, "r²SCAN-D4": 6.73, "B2GP-PLYP-D3(BJ)": 6.89, "CCSD(T)": 7.02}, {"member": "HfF4 (X = F)", "ωB97M-V": 14.04, "PBE0-D3(BJ)": 13.87, "r²SCAN-D4": 13.72, "B2GP-PLYP-D3(BJ)": 14.25, "CCSD(T)": 14.34}, {"member": "HfCl4 (X = Cl)", "ωB97M-V": 11.42, "PBE0-D3(BJ)": 11.23, "r²SCAN-D4": 11.2, "B2GP-PLYP-D3(BJ)": 11.41, "CCSD(T)": 11.51}, {"member": "HfBr4 (X = Br)", "ωB97M-V": 10.46, "PBE0-D3(BJ)": 10.29, "r²SCAN-D4": 10.29, "B2GP-PLYP-D3(BJ)": 10.44, "CCSD(T)": 10.54}, {"member": "HfI4 (X = I)", "ωB97M-V": 9.35, "PBE0-D3(BJ)": 9.19, "r²SCAN-D4": 9.18, "B2GP-PLYP-D3(BJ)": 9.26, "CCSD(T)": 9.36}, {"member": "Hf(NCO)4 (X = NCO, isocyanato)", "note": "In r²SCAN-D4 the adiabatic ionisation energy is above the vertical one, by up to 0.25 eV in electronic energy, which a method's own lowest structures and states couldn't give. These are single points on ωB97X-D3(BJ)'s, so at least one of the two values is poor there.", "ωB97M-V": 10.77, "PBE0-D3(BJ)": 10.53, "r²SCAN-D4": 10.32, "B2GP-PLYP-D3(BJ)": 10.76}, {"member": "Hf(NH2)4 (X = NH2, amido)", "ωB97M-V": 8.31, "PBE0-D3(BJ)": 8.03, "r²SCAN-D4": 7.88, "B2GP-PLYP-D3(BJ)": 8.26, "CCSD(T)": 8.33}, {"member": "Hf(NHMe)4 (X = NHMe, methylamido)", "ωB97M-V": 7.4, "PBE0-D3(BJ)": 7.16, "r²SCAN-D4": 6.99, "B2GP-PLYP-D3(BJ)": 7.34}, {"member": "Hf(NMe2)4 (X = NMe2, dimethylamido)", "ωB97M-V": 6.95, "PBE0-D3(BJ)": 6.75, "r²SCAN-D4": 6.57, "B2GP-PLYP-D3(BJ)": 6.89}, {"member": "Hf(NEtMe)4 (X = NEtMe, ethylmethylamido)", "ωB97M-V": 6.86, "PBE0-D3(BJ)": 6.66, "r²SCAN-D4": 6.5, "B2GP-PLYP-D3(BJ)": 6.81}, {"member": "Hf(NEt2)4 (X = NEt2, diethylamido)", "ωB97M-V": 6.76, "PBE0-D3(BJ)": 6.56, "r²SCAN-D4": 6.41, "B2GP-PLYP-D3(BJ)": 6.71}, {"member": "Hf(OH)4 (X = OH, hydroxo)", "ωB97M-V": 10.46, "PBE0-D3(BJ)": 10.22, "r²SCAN-D4": 10.09, "B2GP-PLYP-D3(BJ)": 10.53, "CCSD(T)": 10.63}, {"member": "Hf(OMe)4 (X = OMe, methoxo)", "note": "In r²SCAN-D4 the adiabatic ionisation energy is above the vertical one, by up to 0.23 eV in electronic energy, which a method's own lowest structures and states couldn't give. These are single points on ωB97X-D3(BJ)'s, so at least one of the two values is poor there.", "ωB97M-V": 9.12, "PBE0-D3(BJ)": 8.94, "r²SCAN-D4": 8.75, "B2GP-PLYP-D3(BJ)": 9.17}, {"member": "Hf(OEt)4 (X = OEt, ethoxo)", "note": "In r²SCAN-D4 the adiabatic ionisation energy is above the vertical one, by up to 0.13 eV in electronic energy, which a method's own lowest structures and states couldn't give. These are single points on ωB97X-D3(BJ)'s, so at least one of the two values is poor there.", "ωB97M-V": 8.82, "PBE0-D3(BJ)": 8.61, "r²SCAN-D4": 8.43, "B2GP-PLYP-D3(BJ)": 8.89}, {"member": "Hf(OiPr)4 (X = OiPr, isopropoxo)", "note": "In r²SCAN-D4 the adiabatic ionisation energy is above the vertical one, by up to 0.10 eV in electronic energy, which a method's own lowest structures and states couldn't give. These are single points on ωB97X-D3(BJ)'s, so at least one of the two values is poor there.", "ωB97M-V": 8.69, "PBE0-D3(BJ)": 8.48, "r²SCAN-D4": 8.3, "B2GP-PLYP-D3(BJ)": 8.73}, {"member": "Hf(OtBu)4 (X = OtBu, tert-butoxo)", "ωB97M-V": 8.55, "PBE0-D3(BJ)": 8.34, "r²SCAN-D4": 8.17, "B2GP-PLYP-D3(BJ)": 8.59}, {"member": "Hf(SH)4 (X = SH, sulfanyl)", "ωB97M-V": 9.22, "PBE0-D3(BJ)": 9.0, "r²SCAN-D4": 8.96, "B2GP-PLYP-D3(BJ)": 9.13, "CCSD(T)": 9.27}, {"member": "Hf(SMe)4 (X = SMe, methanethiolato)", "ωB97M-V": 8.25, "PBE0-D3(BJ)": 8.0, "r²SCAN-D4": 7.94, "B2GP-PLYP-D3(BJ)": 8.16}], "agreement": {"margin": 0.05, "all methods": {"on_each_member's_sign": {"agree": 21, "disagree": 0}, "on_each_pair's_order": {"agree": 200, "disagree": 4, "too_close_to_tell": 6}}, "PBE0-D3(BJ) against ωB97M-V": {"on_each_member's_sign": {"agree": 21, "disagree": 0}, "on_each_pair's_order": {"agree": 205, "disagree": 0, "too_close_to_tell": 5}, "mean_difference": -0.204, "mean_absolute_difference_as_percent_of_the_mean_size": 2.3, "mean_absolute_difference_in_changes_between_members_as_percent_of_their_mean_size": 2.4}, "r²SCAN-D4 against ωB97M-V": {"on_each_member's_sign": {"agree": 21, "disagree": 0}, "on_each_pair's_order": {"agree": 203, "disagree": 3, "too_close_to_tell": 4}, "mean_difference": -0.311, "mean_absolute_difference_as_percent_of_the_mean_size": 3.5, "mean_absolute_difference_in_changes_between_members_as_percent_of_their_mean_size": 5.5}, "B2GP-PLYP-D3(BJ) against ωB97M-V": {"on_each_member's_sign": {"agree": 21, "disagree": 0}, "on_each_pair's_order": {"agree": 203, "disagree": 0, "too_close_to_tell": 7}, "mean_difference": -0.0129, "mean_absolute_difference_as_percent_of_the_mean_size": 0.7, "mean_absolute_difference_in_changes_between_members_as_percent_of_their_mean_size": 4.0}, "CCSD(T) against ωB97M-V": {"on_each_member's_sign": {"agree": 11, "disagree": 0}, "on_each_pair's_order": {"agree": 54, "disagree": 0, "too_close_to_tell": 1}, "mean_difference": 0.0882, "mean_absolute_difference_as_percent_of_the_mean_size": 1.0, "mean_absolute_difference_in_changes_between_members_as_percent_of_their_mean_size": 4.3}}}, {"quantity": "the adiabatic electron affinity, in eV", "methods_and_checks": ["Single points in PySCF, in a triple-zeta basis with diffuse functions (quadruple zeta for CCSD(T)), on ωB97X-D3(BJ) structures, with a shared spin–orbit shift and, unless the value is vertical, zero-point energy. A member may never have been made. Each ion has the lowest form that any start reached. Other isomers weren't searched for, and may lie lower. The check that follows covers only the members that are marked as within it. On 36 measured adiabatic electron affinities of transition metals' compounds (mostly oxides and carbonyls, with only two halides), ωB97M-V is off by a mean of 0.20 eV (9.8%), which passes the limit of 12% that was set beforehand, as do its trends."], "members": [{"member": "HfH4 (X = H)", "note": "It's within the check.", "ωB97M-V": 0.5, "PBE0-D3(BJ)": 0.51, "r²SCAN-D4": 0.58, "B2GP-PLYP-D3(BJ)": 0.39, "CCSD(T)": 0.47}, {"member": "HfMe4 (X = Me)", "note": "In ωB97M-V the anion lies above the neutral and a free electron, so it's at best metastable.", "ωB97M-V": -0.31, "PBE0-D3(BJ)": -0.3, "r²SCAN-D4": -0.28, "B2GP-PLYP-D3(BJ)": -0.31, "CCSD(T)": -0.19}, {"member": "Hf(vinyl)4 (X = vinyl, vinyl)", "ωB97M-V": 0.27, "PBE0-D3(BJ)": 0.55, "r²SCAN-D4": 0.59, "B2GP-PLYP-D3(BJ)": 0.32, "CCSD(T)": 0.36}, {"member": "Hf(SiH3)4 (X = SiH3, silyl)", "ωB97M-V": 2.3, "PBE0-D3(BJ)": 2.24, "r²SCAN-D4": 2.23, "B2GP-PLYP-D3(BJ)": 2.09, "CCSD(T)": 2.21}, {"member": "HfF4 (X = F)", "ωB97M-V": 0.38, "PBE0-D3(BJ)": 0.41, "r²SCAN-D4": 0.43, "B2GP-PLYP-D3(BJ)": 0.4, "CCSD(T)": 0.41}, {"member": "HfCl4 (X = Cl)", "ωB97M-V": 1.18, "PBE0-D3(BJ)": 1.12, "r²SCAN-D4": 1.12, "B2GP-PLYP-D3(BJ)": 1.07, "CCSD(T)": 1.14}, {"member": "HfBr4 (X = Br)", "ωB97M-V": 1.38, "PBE0-D3(BJ)": 1.29, "r²SCAN-D4": 1.28, "B2GP-PLYP-D3(BJ)": 1.2, "CCSD(T)": 1.3}, {"member": "HfI4 (X = I)", "ωB97M-V": 1.74, "PBE0-D3(BJ)": 1.59, "r²SCAN-D4": 1.57, "B2GP-PLYP-D3(BJ)": 1.41, "CCSD(T)": 1.55}, {"member": "Hf(NCO)4 (X = NCO, isocyanato)", "ωB97M-V": 1.23, "PBE0-D3(BJ)": 1.2, "r²SCAN-D4": 1.2, "B2GP-PLYP-D3(BJ)": 1.2}, {"member": "Hf(NH2)4 (X = NH2, amido)", "note": "No form of Hf(NH2)4⁻ was found that holds its electron and lies less than 1 eV above Hf(NH2)4, in ωB97X-D3(BJ) and without zero-point energy."}, {"member": "Hf(NHMe)4 (X = NHMe, methylamido)", "note": "No form of Hf(NHMe)4⁻ was found that holds its electron and lies less than 1 eV above Hf(NHMe)4, in ωB97X-D3(BJ) and without zero-point energy."}, {"member": "Hf(NMe2)4 (X = NMe2, dimethylamido)", "note": "In ωB97M-V the anion lies above the neutral and a free electron, so it's at best metastable.", "ωB97M-V": -0.72, "PBE0-D3(BJ)": -0.66, "r²SCAN-D4": -0.55, "B2GP-PLYP-D3(BJ)": -0.73}, {"member": "Hf(NEtMe)4 (X = NEtMe, ethylmethylamido)", "note": "In ωB97M-V the anion lies above the neutral and a free electron, so it's at best metastable. Hf(NEtMe)4⁻ holds its electron so weakly that more diffuse functions might bind it markedly more.", "ωB97M-V": -0.73, "PBE0-D3(BJ)": -0.66, "r²SCAN-D4": -0.57, "B2GP-PLYP-D3(BJ)": -0.84}, {"member": "Hf(NEt2)4 (X = NEt2, diethylamido)", "note": "No form of Hf(NEt2)4⁻ was found that holds its electron and lies less than 1 eV above Hf(NEt2)4, in ωB97X-D3(BJ) and without zero-point energy."}, {"member": "Hf(OH)4 (X = OH, hydroxo)", "note": "No form of Hf(OH)4⁻ was found that holds its electron and lies less than 1 eV above Hf(OH)4, in ωB97X-D3(BJ) and without zero-point energy."}, {"member": "Hf(OMe)4 (X = OMe, methoxo)", "note": "In ωB97M-V the anion lies above the neutral and a free electron, so it's at best metastable.", "ωB97M-V": -0.78, "PBE0-D3(BJ)": -0.71, "r²SCAN-D4": -0.61, "B2GP-PLYP-D3(BJ)": -0.82, "CCSD(T)": -0.72}, {"member": "Hf(OEt)4 (X = OEt, ethoxo)", "note": "In ωB97M-V the anion lies above the neutral and a free electron, so it's at best metastable.", "ωB97M-V": -0.73, "PBE0-D3(BJ)": -0.7, "r²SCAN-D4": -0.59, "B2GP-PLYP-D3(BJ)": -0.78}, {"member": "Hf(OiPr)4 (X = OiPr, isopropoxo)", "note": "In ωB97M-V the anion lies above the neutral and a free electron, so it's at best metastable.", "ωB97M-V": -0.67, "PBE0-D3(BJ)": -0.68, "r²SCAN-D4": -0.56, "B2GP-PLYP-D3(BJ)": -0.73}, {"member": "Hf(OtBu)4 (X = OtBu, tert-butoxo)", "note": "In ωB97M-V the anion lies above the neutral and a free electron, so it's at best metastable.", "ωB97M-V": -0.6, "PBE0-D3(BJ)": -0.65, "r²SCAN-D4": -0.52, "B2GP-PLYP-D3(BJ)": -0.7}, {"member": "Hf(SH)4 (X = SH, sulfanyl)", "ωB97M-V": 1.24, "PBE0-D3(BJ)": 1.25, "r²SCAN-D4": 1.22, "B2GP-PLYP-D3(BJ)": 1.11, "CCSD(T)": 1.19}, {"member": "Hf(SMe)4 (X = SMe, methanethiolato)", "ωB97M-V": 1.02, "PBE0-D3(BJ)": 1.04, "r²SCAN-D4": 1.05, "B2GP-PLYP-D3(BJ)": 0.91}], "agreement": {"margin": 0.05, "all methods": {"on_each_member's_sign": {"agree": 17, "disagree": 0}, "on_each_pair's_order": {"agree": 114, "disagree": 1, "too_close_to_tell": 21}}, "PBE0-D3(BJ) against ωB97M-V": {"on_each_member's_sign": {"agree": 17, "disagree": 0}, "on_each_pair's_order": {"agree": 117, "disagree": 1, "too_close_to_tell": 18}, "mean_difference": 0.00824, "mean_absolute_difference_as_percent_of_the_mean_size": 6.6, "mean_absolute_difference_in_changes_between_members_as_percent_of_their_mean_size": 8.1}, "r²SCAN-D4 against ωB97M-V": {"on_each_member's_sign": {"agree": 17, "disagree": 0}, "on_each_pair's_order": {"agree": 120, "disagree": 1, "too_close_to_tell": 15}, "mean_difference": 0.0524, "mean_absolute_difference_as_percent_of_the_mean_size": 11.3, "mean_absolute_difference_in_changes_between_members_as_percent_of_their_mean_size": 11.9}, "B2GP-PLYP-D3(BJ) against ωB97M-V": {"on_each_member's_sign": {"agree": 17, "disagree": 0}, "on_each_pair's_order": {"agree": 122, "disagree": 0, "too_close_to_tell": 14}, "mean_difference": -0.0888, "mean_absolute_difference_as_percent_of_the_mean_size": 10.5, "mean_absolute_difference_in_changes_between_members_as_percent_of_their_mean_size": 8.8}, "CCSD(T) against ωB97M-V": {"on_each_member's_sign": {"agree": 10, "disagree": 0}, "on_each_pair's_order": {"agree": 43, "disagree": 0, "too_close_to_tell": 2}, "mean_difference": -0.018, "mean_absolute_difference_as_percent_of_the_mean_size": 7.7, "mean_absolute_difference_in_changes_between_members_as_percent_of_their_mean_size": 9.8}}}, {"quantity": "the peak of the total cross section for ionisation by electrons, in Å²", "methods_and_checks": ["The binary-encounter-Bethe (BEB) model, on PySCF's Hartree–Fock orbitals with its threshold moved to DFT's ionisation energy, or on G₀W₀'s levels from ωB97X-D3(BJ). Both have core potentials beyond Ne. On 1 measured peak cross section of a transition metal's compound, BEB on Hartree–Fock's levels is off by 0.30 Å² (2.0%), but that is too few to judge."], "members": [{"member": "HfH4 (X = H)", "BEB on Hartree–Fock's levels": 6.94, "BEB on G₀W₀'s levels": 6.92}, {"member": "HfMe4 (X = Me)", "BEB on Hartree–Fock's levels": 17.4, "BEB on G₀W₀'s levels": 18.8}, {"member": "Hf(vinyl)4 (X = vinyl, vinyl)", "BEB on Hartree–Fock's levels": 24.5, "BEB on G₀W₀'s levels": 26.9}, {"member": "Hf(SiH3)4 (X = SiH3, silyl)", "BEB on Hartree–Fock's levels": 23.4, "BEB on G₀W₀'s levels": 24.9}, {"member": "HfF4 (X = F)", "BEB on Hartree–Fock's levels": 7.08, "BEB on G₀W₀'s levels": 8.18}, {"member": "HfCl4 (X = Cl)", "BEB on Hartree–Fock's levels": 15.4, "BEB on G₀W₀'s levels": 17.0}, {"member": "HfBr4 (X = Br)", "BEB on Hartree–Fock's levels": 18.7, "BEB on G₀W₀'s levels": 20.7}, {"member": "HfI4 (X = I)", "BEB on Hartree–Fock's levels": 24.2, "BEB on G₀W₀'s levels": 26.3}, {"member": "Hf(NCO)4 (X = NCO, isocyanato)", "BEB on Hartree–Fock's levels": 18.8, "BEB on G₀W₀'s levels": 21.6}, {"member": "Hf(NH2)4 (X = NH2, amido)", "BEB on Hartree–Fock's levels": 15.0, "BEB on G₀W₀'s levels": 16.9}, {"member": "Hf(NHMe)4 (X = NHMe, methylamido)", "BEB on Hartree–Fock's levels": 25.7, "BEB on G₀W₀'s levels": 29.0}, {"member": "Hf(NMe2)4 (X = NMe2, dimethylamido)", "BEB on Hartree–Fock's levels": 35.7, "BEB on G₀W₀'s levels": 40.8}, {"member": "Hf(NEtMe)4 (X = NEtMe, ethylmethylamido)", "BEB on Hartree–Fock's levels": 45.9, "BEB on G₀W₀'s levels": 52.8}, {"member": "Hf(NEt2)4 (X = NEt2, diethylamido)", "BEB on Hartree–Fock's levels": 55.5}, {"member": "Hf(OH)4 (X = OH, hydroxo)", "BEB on Hartree–Fock's levels": 11.1, "BEB on G₀W₀'s levels": 12.8}, {"member": "Hf(OMe)4 (X = OMe, methoxo)", "BEB on Hartree–Fock's levels": 21.5, "BEB on G₀W₀'s levels": 24.3}, {"member": "Hf(OEt)4 (X = OEt, ethoxo)", "BEB on Hartree–Fock's levels": 31.4, "BEB on G₀W₀'s levels": 35.7}, {"member": "Hf(OiPr)4 (X = OiPr, isopropoxo)", "BEB on Hartree–Fock's levels": 41.3, "BEB on G₀W₀'s levels": 47.2}, {"member": "Hf(OtBu)4 (X = OtBu, tert-butoxo)", "BEB on Hartree–Fock's levels": 51.3}, {"member": "Hf(SH)4 (X = SH, sulfanyl)", "BEB on Hartree–Fock's levels": 19.3, "BEB on G₀W₀'s levels": 21.5}, {"member": "Hf(SMe)4 (X = SMe, methanethiolato)", "BEB on Hartree–Fock's levels": 30.1, "BEB on G₀W₀'s levels": 34.1}], "agreement": {"BEB on G₀W₀'s levels against BEB on Hartree–Fock's levels": {"on_each_member's_sign": {"agree": 19, "disagree": 0}, "on_each_pair's_order": {"agree": 170, "disagree": 1}, "mean_difference": 2.79, "mean_absolute_difference_as_percent_of_the_mean_size": 12.2, "mean_absolute_difference_in_changes_between_members_as_percent_of_their_mean_size": 16.1}}}, {"quantity": "the mean static electronic polarisability, in Å³", "methods_and_checks": ["ωB97M-V without its VV10 term, in PySCF, with all electrons in x2c-TZVPPall and diffuse functions. The polarisability is the electronic part alone, from the dipole in small static fields. The check that follows covers only the members that are marked as within it. On 16 measured polarisabilities (of hydrides, halides, three metallocenes and OsO4), ωB97M-V is off by a mean of 0.31 Å³ (3.6%), which passes the limit of 6% that was set beforehand, as do its trends."], "members": [{"member": "HfH4 (X = H)", "ωB97M-V": 7.09}, {"member": "HfMe4 (X = Me)", "ωB97M-V": 14.5}, {"member": "Hf(vinyl)4 (X = vinyl, vinyl)", "ωB97M-V": 20.7}, {"member": "Hf(SiH3)4 (X = SiH3, silyl)", "ωB97M-V": 26.8}, {"member": "HfF4 (X = F)", "ωB97M-V": 5.09}, {"member": "HfCl4 (X = Cl)", "ωB97M-V": 13.9}, {"member": "HfBr4 (X = Br)", "ωB97M-V": 18.5}, {"member": "HfI4 (X = I)", "ωB97M-V": 26.7}, {"member": "Hf(NCO)4 (X = NCO, isocyanato)", "ωB97M-V": 19.9}, {"member": "Hf(NH2)4 (X = NH2, amido)", "ωB97M-V": 11.9}, {"member": "Hf(NHMe)4 (X = NHMe, methylamido)", "ωB97M-V": 19.3}, {"member": "Hf(NMe2)4 (X = NMe2, dimethylamido)", "ωB97M-V": 27.3}, {"member": "Hf(NEtMe)4 (X = NEtMe, ethylmethylamido)", "ωB97M-V": 34.1}, {"member": "Hf(NEt2)4 (X = NEt2, diethylamido)", "ωB97M-V": 40.8}, {"member": "Hf(OH)4 (X = OH, hydroxo)", "ωB97M-V": 8.18}, {"member": "Hf(OMe)4 (X = OMe, methoxo)", "ωB97M-V": 16.7}, {"member": "Hf(OEt)4 (X = OEt, ethoxo)", "ωB97M-V": 23.8}, {"member": "Hf(OiPr)4 (X = OiPr, isopropoxo)", "ωB97M-V": 30.9}, {"member": "Hf(OtBu)4 (X = OtBu, tert-butoxo)", "ωB97M-V": 38.0}, {"member": "Hf(SH)4 (X = SH, sulfanyl)", "ωB97M-V": 19.1}, {"member": "Hf(SMe)4 (X = SMe, methanethiolato)", "ωB97M-V": 26.3}]}]}